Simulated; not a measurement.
{"formula": "PtAu2Bi6", "space_group": "P-31m", "property": "Bader charges", "method": {"name": "r²SCAN+rVV10, with Bader's analysis of the density", "program": "our DFT code", "known_error": "In our tests on over 100 crystals, our DFT code's and VASP's mean charges of an element differed by 0.01 e in the median, and by about 0.3 e at most, in perchlorates, where our DFT code's match a calculation with all the electrons."}, "notes": ["A Bader charge is not an oxidation state: in a salt it's usually smaller, and in an alloy it also counts how the atoms share the space.", "Our own script averages the atoms' charges, and gives any maximum of the density on a bond between two like atoms of a non-metal or metalloid to those atoms.", "Electrons between the atoms, as in an electride, count as an atom's unless the density has a maximum there.", "The values leave out spin–orbit coupling."], "structure": {"cell": {"a": 7.177, "c": 5.704}, "sites": [["Pt", "1a", 0, 0, 0], ["Au", "2d", "1/3", "2/3", 0.5], ["Bi", "6k", 0.3536, 0, 0.2109]], "relaxed_in": "r²SCAN+rVV10", "starting_structure": "a calculated one from the Alexandria database"}, "values": {"mean_charges_e": {"Pt": -0.84, "Au": -0.69, "Bi": 0.37}, "mean_basin_volumes_Å3": {"Pt": 27.1, "Au": 25.1, "Bi": 29.5}}, "ground_state": {"method": "r²SCAN+rVV10", "program": "our DFT code", "energy_above_hull_meV_per_atom": 65, "magnetic_order": "none"}, "run_times": {"this_property": ["Our DFT code, r²SCAN+rVV10 single point with Bader charges (9 atoms, 441 k-points): 12 s on 16 vCPUs (AMD EPYC)."]}}